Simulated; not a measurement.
{"formula": "TiVRh2", "space_group": "Amm2", "property": "magnetic ground state among collinear orders", "method": {"name": "r²SCAN", "program": "dft", "known_error": "On metals of V to Ni other than oxides and halides in our tests, it told rightly whether a magnet has a net moment or is an antiferromagnet in 82 of 96, made strong magnets' net moments 14% too large on average, and gave moments to 13 of 22 that have no magnetic order. Its competing phases and elements may have used any of our builds. Put on one zero, their energies agreed within 0.13 meV per atom in nine of ten, but about one magnetic run in fifty ended in another state."}, "notes": ["The moments are spins alone, and a site's is that within a sphere whose radius is about 0.4 of its atom's shortest bond.", "Plain r²SCAN's moments in the antiferromagnetic metals that we tested were about right where the measured ones are large, but 1 to 2 μB too high where those are about 2 μB or less. Plain r²SCAN also gives moments, small or large, to many metals that have no magnetic order."], "caution": "Some of these results are doubtful; see the notes after them.", "values": {"magnetic_order": "antiferromagnetic", "kind_of_order_is_decided_in_this_method": true, "net_moment_μB_per_formula_unit": 0.0, "site_moments_μB": {"Ti": [0.26, -0.26], "V": [1.27, -1.27], "Rh": [0.03, -0.03]}, "list_of_orders": [{"order": "the ground state's order (spins opposed in none of the V–V pairs at 2.86 Å and all at 4.47 Å)", "energy_meV_per_magnetic_atom": -52}, {"order": "spins opposed in none of the V–V pairs at 2.86 Å and half at 4.47 Å", "energy_meV_per_magnetic_atom": -35}, {"order": "spins opposed in half of the V–V pairs at 2.86 Å and all at 4.47 Å", "energy_meV_per_magnetic_atom": -35}, {"order": "spins opposed in half of the V–V pairs at 2.86 Å and half at 4.47 Å", "energy_meV_per_magnetic_atom": -19.3}, {"order": "parallel spins", "energy_meV_per_magnetic_atom": 0}, {"order": "spins opposed in all of the V–V pairs at 2.86 Å and half at 4.47 Å", "energy_meV_per_magnetic_atom": 6.8}]}, "structure": {"cell": {"a": 2.865, "b": 6.75, "c": 5.848}, "sites": [["Ti", "2a", 0, 0, 0], ["V", "2a", 0, 0, 0.4381], ["Rh", "4e", 0.5, 0.2191, 0.7208]], "relaxed_in": "r²SCAN", "starting_structure": "a calculated one from the Open Quantum Materials Database"}, "ground_state": {"method": "r²SCAN", "program": "dft", "energy_above_hull_meV_per_atom": 41}, "notes_on_the_results": {"notes": ["By their coarse meshes of k-points, the list's energies can be several meV off.", "Spins are parallel out to 2.87 Å, and opposed in all of the V–V pairs at 4.47 Å and in all at 5.31 Å. The spins form alternating (010) layers, 3.4 Å apart.", "This is the lowest state found from ten collinear starts. The list's distances and energies, per V, are from rougher runs with fewer k-points, on the structure relaxed from parallel spins. With the two compared states relaxed and with the full k-points, this state lies 51 meV per V below parallel spins. The list leaves out further states, from −11.0 up."]}}